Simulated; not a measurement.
{"formula": "C12H8O4", "space_group": "P-1", "property": "orbital make-up of the electronic states", "method": {"name": "r²SCAN+rVV10, with Löwdin's projections of the states", "program": "our DFT code", "known_error": "In our tests on 61 crystals, our DFT code and VASP agreed within 0.05 eV on a centre and 1 point on a share nine times in ten, but another choice of orbitals often changes a share by 10 to 60% of itself, and typically moves a centre by 0.1 eV, or by 0.3 for an early metal's d and 0.7 for a metal's p."}, "notes": ["Our DFT code projects the states on free atoms' orbitals, made orthogonal by Löwdin's method, and our own script averages over energy, so counts and shares are approximate.", "A shell's centre is the mean energy of the middle 80% of its filled states, over all its element's atoms, and its marks are the means around their 10% and 90% points. Its count includes its share of the bonds, so a formally empty shell has one too.", "Energies are from the valence-band top, and states are counted down to −12 eV. A shell may have gaps between its marks, so its centre is a mean and needn't be a level. Weight in a distant band can pull a mark far out, and the centre too.", "The shares of the highest filled and the lowest empty state are means over any states that are degenerate with them. Those within 0.3 eV can differ, since a flatter band nearby can outweigh that state.", "The rest of the states lies in shells that aren't named, such as most elements' outer s, or in no orbital, as between the atoms.", "The remaining notes are on the crystal's structure and ground state.", "In a crystal of molecules, the gap in r²SCAN+rVV10 was typically 35 to 45% narrower than by G₀W₀ in our tests."], "caution": "Some of these results are doubtful; see the notes after them.", "structure": {"cell": {"a": 3.636, "b": 6.235, "c": 9.678, "alpha": 87.64, "beta": 96.12, "gamma": 93.79}, "sites": [["C", "2i", -0.0643, 0.1024, 0.0137], ["C", "2i", -0.0654, 0.1624, 0.1531], ["C", "2i", 0.189, 0.7625, 0.0993], ["C", "2i", 0.0549, 1.0271, 0.261], ["C", "2i", 0.1845, 0.8256, 0.2339], ["C", "2i", 0.3216, 0.6806, 0.3496], ["H", "2i", -0.1671, 0.3164, 0.1737], ["H", "2i", 0.0537, 1.0729, 0.3675], ["H", "2i", 0.2915, 0.6079, 0.0806], ["H", "2i", 0.3752, 0.6366, 0.5481], ["O", "2i", 0.2672, 0.7414, 0.4737], ["O", "2i", 0.4767, 0.5156, 0.33]], "relaxed_in": "r²SCAN+rVV10", "starting_structure": "a measured one from the Crystallography Open Database"}, "values": {"filled_shells": {"C 2p": {"electrons_per_atom": 2.6, "centre_eV": -4.92, "lower_mark_eV": -9.3, "upper_mark_eV": -1.2}, "H 1s": {"electrons_per_atom": 0.6, "centre_eV": -6.2, "lower_mark_eV": -10.3, "upper_mark_eV": -3.1}, "O 2p": {"electrons_per_atom": 4.6, "centre_eV": -4.45, "lower_mark_eV": -8.7, "upper_mark_eV": -1.7}}, "shares_within_0.3_eV_of_the_valence_band_top_percent": {"C 2p": 97, "O 2p": 3, "the rest": 1}, "shares_within_0.3_eV_of_the_conduction_band_bottom_percent": {"C 2p": 81, "O 2p": 15, "the rest": 4}, "shares_of_the_highest_filled_state_percent": {"C 2p": 98, "O 2p": 1}, "shares_of_the_lowest_empty_state_percent": {"C 2p": 80, "O 2p": 15, "the rest": 5}}, "ground_state": {"method": "r²SCAN+rVV10", "program": "our DFT code", "energy_above_hull_meV_per_atom": 167, "magnetic_order": "none"}, "notes_on_the_results": {"notes": ["What a shell has below the lowest energy that is counted, as in the 2s bands of N, O and F, is left out, so its count can be short. That limit may run through a band here, so the marks and centres of H 1s may depend on it.", "The remaining notes are on the crystal's structure and ground state.", "The crystal's relaxation moved far from the starting structure.", "Its volume ends 7% smaller and its cell's b ends 17% shorter than in the measured structure from which it began. The calculation leaves out thermal and zero-point expansion."]}, "run_times": {"this_property": ["Our DFT code, r²SCAN+rVV10 single point with density of states (24 atoms, 84 k-points, 810-point k-mesh for the density of states): 25 s on 16 vCPUs (AMD EPYC)."]}}